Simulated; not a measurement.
{"formula": "Sn2MoF8", "space_group": "P-1", "property": "lattice thermal conductivity", "of": {"temperature_K": 600}, "method": {"name": "the phonons' Boltzmann equation with three-phonon, four-phonon and isotope scattering but none by spins, and wave-like tunnelling between branches, on forces from r²SCAN+U+rVV10", "program": "The DFT code, phono3py 4.13 and FourPhonon 1.3, with our own scripts for the force constants", "known_error": "In our tests near 300 K, some in PBEsol, crystals that were too anharmonic for this method or had imaginary modes came out at 0.3 to 4 times the measured value."}, "notes": ["The crystal is taken as perfectly ordered, and any mixing of its elements on one kind of site, as in a solid solution, would usually lower the conductivity, and greatly if their masses differ widely.", "The forces are those of the ferromagnetic state that was calculated, at 0 K. Heat that the spins carry is left out, and so is their scattering of phonons. That scattering would lower the lattice's part, above all where the spins are disordered. In our test at 300 K, MnF₂, MnO and MnTe, and NiO and Fe₂O₃ with a U, came out at 0.7 to 1.4 times their measured conductivities, but Cr₂O₃ at 3.4 times.", "An element's sites are numbered in the order in which the structure lists them.", "Wavevectors q are in the reciprocal axes of the conventional cell.", "The values leave out spin–orbit coupling.", "The remaining notes are on the crystal's structure and ground state.", "r²SCAN+U+rVV10 can choose the wrong magnetic order, or give one to a crystal that really has none.", "With a U, an order of the d orbitals can distort a crystal far more than it really does."], "caution": "Some of these results are doubtful; see the notes after them.", "structure": {"cell": {"a": 5.09, "b": 5.304, "c": 6.807, "alpha": 74.56, "beta": 70.3, "gamma": 87.02}, "sites": [["Sn", "2i", 0.3154, 0.3974, 0.3339], ["Mo", "1a", 0, 0, 0], ["F", "2i", 0.1085, 0.7044, 0.5095], ["F", "2i", 0.1707, 0.6501, 0.0801], ["F", "2i", 0.2403, 0.1407, 0.1182], ["F", "2i", 0.2859, 0.0992, 0.7183]], "relaxed_in": "r²SCAN+U+rVV10 (U = 2.7 eV on Mo)", "starting_structure": "a calculated one from the Alexandria database"}, "values": {"conductivity_W_per_m_K": null}, "ground_state": {"method": "r²SCAN+U+rVV10", "program": "dft", "energy_above_hull_meV_per_atom": 75, "magnetic_order": "ferromagnetic", "kind_of_order_is_decided_in_this_method": false}, "notes_on_the_results": {"notes": ["The conductivity isn't settled, since at 600 K the calculated widths of its phonons are on average 17.1% of their frequencies, counting none as over 100%, and we trust this perturbation theory only up to 8%. Without four-phonon scattering, whose calculated rates are unsure once they are so high, the mean width would be 11.1%. The fitted force constants give no imaginary phonon.", "Much of the heat would pass by tunnelling between modes, which this method overestimates in a crystal of weakly bound layers, chains or molecules. The solution itself came to 0.80 W/(m K), as a mean over directions. That and the figures below may be far off, and count as no values. In our tests, crystals that were too anharmonic mostly came out at 0.4 to 0.9 times their measured conductivities, but CuI at 4 times. The force constants were fitted to the forces in 142 randomly displaced supercells, with Born charges found by perturbation theory with PBEsol+U, on the crystal as relaxed in that, with a U of 4.38 eV on Mo.", "By direction, the solution came to 0.64 W/(m K) along a, 0.76 along b and 1.02 along c, and its principal values are 0.59, 0.76 and 1.05. The lowest lies 3° from the normal to b and c. The lowest isn't settled, since much of it is tunnelling between modes, which this method overestimates across weakly bound layers or chains.", "The heat capacity is 2.63 MJ/(m³ K). In displacements as large as classical thermal motion's, the cubic forces are 29% of the harmonic ones. The strongest bonds set that figure, which says little of a loosely held atom. Over all the modes, most of which carry little heat, the phonons' widths are on average 17.1% of their frequencies, and would be 11.1% without four-phonon scattering. Four-phonon collisions make 27% of the scattering of those that carry the heat.", "Half of the heat is carried by phonons below 38 cm⁻¹, and nine tenths below 491, in a spectrum that reaches 636 and whose widest gap runs from 300 to 385. Half is carried by free paths of over 1.7 nm, in modes that hold 1.9% of the heat capacity. Half is carried by phonons that are faster than 1.7 km/s, and half by those that live longer than 1.0 ps. These medians follow whichever modes still carry the heat, so more scattering can raise them.", "By frequency, in steps of 100 cm⁻¹ from zero, the shares of the heat are 76, 6, 5, 1, 3 and 8%, with 1% above 600. By branch, counted from the lowest at each wavevector, the first 6 carry 25, 22, 21, 3, 2 and 1%, and the other 27 together 26%.", "These are the 8 modes with the largest shares of the heat on this mesh of 847 wavevectors, each with its number of equivalent wavevectors, its frequency, speed and lifetime, and their joint share: branch 3 at q = (1/11, 0, 0), ×2, 16 cm⁻¹, 2.6 km/s, 8.9 ps, 1.8%; branch 3 at q = (0, 1/11, 0), ×2, 19 cm⁻¹, 3.7 km/s, 4.5 ps, 1.8%; branch 2 at q = (1/11, 0, 0), ×2, 12 cm⁻¹, 1.9 km/s, 13 ps, 1.5%; branch 1 at q = (0, 1/11, 0), ×2, 8 cm⁻¹, 1.9 km/s, 13 ps, 1.3%; branch 3 at q = (0, 0, 1/7), ×2, 27 cm⁻¹, 3.5 km/s, 3.0 ps, 1.3%; branch 1 at q = (0, 0, 1/7), ×2, 11 cm⁻¹, 2.2 km/s, 5.8 ps, 1.0%; branch 3 at q = (1/11, −1/11, 0), ×2, 23 cm⁻¹, 3.1 km/s, 3.6 ps, 0.9%; branch 1 at q = (0, 1/11, 1/7), ×2, 13 cm⁻¹, 2.0 km/s, 6.8 ps, 0.9%. The modes nearest Γ also stand for the longer waves that the mesh misses, so their shares, and those of the lowest frequencies, depend on the mesh. The four-phonon rates are sampled at random, so the lifetime and share of a mode that is scattered mostly that way can be far off.", "It would be 19% higher without four-phonon scattering, the same with one isotope of each element, and the same by relaxation times. Tunnelling between modes gives 59% of it, or 0.47 W/(m K), which is left out of the shares of the heat above. Our own correction for the longest sound waves, which phono3py's mesh samples poorly, gives 4% of the conductivity. In grains of 100 nm, whose walls scatter every phonon, it is 0.78 W/(m K), or 98% as much. That includes 0.47 W/(m K) of tunnelling, which was calculated again with the walls' scattering added to the modes' widths. Of the heat in those grains, tunnelling aside, half is carried below 40 cm⁻¹ and nine tenths below 498, and the lowest three branches carry 66%. Tunnelling isn't calculated again for the mean values without four-phonon scattering and with one isotope of each element, but is held at 0.47 W/(m K).", "By the fitted force constants, the lowest optical mode at Γ is 72 cm⁻¹, moving the atoms mostly along b, with 79% of its kinetic energy on Sn and 21% on F (10% on F4); and the lowest mode of the waves that double the cell, at q = (1/2, 1/2, 1/2), is 11 cm⁻¹, with 58% of its kinetic energy on Sn, 27% on F (12% on F1) and 15% on Mo. Under 40 cm⁻¹ the fit can be off by tens of cm⁻¹, and can hide a weak instability. A mode can be low because its atoms are heavy, so these shares needn't show which atom is held most loosely.", "At 600 K its phonons are strongly damped. Heat then also shifts their frequencies, which is left out, and can change the value by a third or more.", "A separate calculation of its harmonic spectrum, by frozen waves, found no imaginary mode at its own wavevectors.", "The remaining notes are on the crystal's structure and ground state.", "The crystal's relaxation began in space group C2/m with 11 atoms in the primitive cell, and didn't keep that symmetry.", "Started from a learned potential's guess instead, DFT relaxes the crystal into another form, with space group P-1 and 14.43 Å³ per atom, which is 14 meV per atom lower, and which the energy above the hull doesn't count.", "The magnetic order is undecided, since the lowest states are too close to rank with confidence.", "The gap depends on the order: in r²SCAN+U+rVV10 and on the same k-points, another state, with opposed spins and no net moment, has a gap that is 0.16 eV wider.", "The gap in r²SCAN+U+rVV10 may be too narrow, but a U on Mo or W can also open a gap in a crystal that is really a metal."]}, "run_times": {"this_property": ["Drawing of randomly displaced supercells: 2 s on 4 vCPUs (Intel Xeon).", "r²SCAN+U+rVV10 single point, 146 runs (spin-polarised): from 16 s (33 atoms, 12 k-points) to 3.0 min (55 atoms, 8 k-points) on 16 vCPUs, summing to 1.9 h.", "PBEsol+U single point, 4 runs (11 atoms, spin-polarised): from 10 s to 19 s (both of those: 72 k-points) on 4 vCPUs (Intel Xeon), summing to 50 s.", "PBEsol+U search for the lowest filling of the orbitals, 2 runs (11 atoms, 18 k-points, spin-polarised, light settings): 10 to 72 s each on 4 vCPUs (Intel Xeon).", "PBEsol+U relaxation, 3 runs (11 atoms, spin-polarised): from 7 s (60 k-points, 2 steps) to 35 s (72 k-points, 15 steps) on 16 vCPUs (Intel Xeon), summing to 57 s.", "PBEsol+U single point with band energies, 3 runs (11 atoms, 210 k-points, spin-polarised): from 9 s (bands at 15 k-points) to 17 s (bands at 181 k-points) on 16 vCPUs (Intel Xeon), summing to 36 s.", "PBEsol+U DFPT permittivity and Born charges with their ground state (11 atoms, 96 k-points, further k-points of its own for the field's response, spin-polarised): 46 s on 16 vCPUs (Intel Xeon).", "phono3py and FourPhonon, phonon Boltzmann transport with three-phonon scattering and randomly sampled four-phonon processes, after a fit of force constants to given forces (11 atoms, 847 three-phonon q-points): 5.9 min on 16 vCPUs (AMD EPYC).", "Together these used 32 vCPU-hours."]}}